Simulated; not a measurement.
{"formula": "C14H12Cl2OS", "space_group": "P1", "property": "relaxed structure and formation energy", "method": {"name": "r²SCAN+rVV10", "program": "dft", "known_error": "On molecular and organic crystals with hydrogen in our tests, none with a Hubbard U, it put 14 formation energies 0.1 eV per atom below their measured enthalpies, and made volumes 5% too small, on average. Its competing phases and elements may have used any of our builds. Put on one zero, their energies agreed within 0.13 meV per atom in nine of ten, but about one magnetic run in fifty ended in another state."}, "notes": ["The hull is built from a list of measured and predicted phases of these elements, in the same method. Most of those were relaxed by a learned potential and then loosely by DFT, which in a few left the potential's cell as it was.", "The formation energy leaves out zero-point energy, which matters with so much hydrogen.", "The cohesive energy is relative to free atoms, and not to free molecules.", "An organic compound can lie far above the hull and still keep, since its bonds change only over high barriers.", "The groups are judged by their atoms' distances, and leave out bonds to metals.", "A label such as C1 counts that element's sites, in the structure's order.", "The formation energy is relative to graphite, H₂ molecules, O₂ molecules, orthorhombic S₈ and Cl₂ molecules.", "Our list of phases has no other structure of this formula, so none was compared.", "In a crystal of molecules, the gap in r²SCAN+rVV10 was typically 35 to 45% narrower than by G₀W₀ in our tests."], "values": {"formation_energy_eV_per_atom": -0.082, "energy_above_hull_meV_per_atom": 207, "cohesive_energy_eV_per_atom": 4.9, "band_gap_eV": 3.65, "gap_is_direct": false, "least_direct_gap_eV": 3.69, "density_g_per_cm3": 1.53, "volume_Å3_per_atom": 10.84, "magnetic_order": "none", "covalent_groups_of_non_metals_per_formula_unit": {"C14H12Cl2OS": 1}, "dimensions_of_bonding": 0, "is_polar": true, "nearest_neighbours_Å": {"C–H": 1.08, "C–C": 1.39, "O–S": 1.49, "C–Cl": 1.74}, "neighbours": {"C1, C2, C3, C4, C5, C6, C7, C8, C9, C11, C12, C13, C14, C18, C22, C23, C25 and C26": "1 H at 1.08 to 1.09 Å and 2 C at 1.39 to 1.40 Å (C–C–C 119 to 121°)", "C10 and C15": "3 C at 1.39 to 1.51 Å", "C16 and C21": "2 H at 1.09 Å (108° apart) and 2 C at 1.50 to 1.53 Å (C–C–C 111 to 112°)", "C17 and C24": "1 H at 1.09 Å, 1 C at 1.51 to 1.53 Å, 1 Cl at 1.78 to 1.79 Å and 1 S at 1.84 to 1.86 Å", "C19 and C27": "2 C at 1.39 Å (121° apart) and 1 S at 1.79 Å", "C20 and C28": "2 C at 1.39 Å (122° apart) and 1 Cl at 1.74 Å", "H1, H2, H3, H4, H5, H6, H7, H8, H9, H10, H11, H12, H13, H14, H15, H16, H17, H18, H19, H20, H21, H22, H23 and H24": "1 C at 1.08 to 1.09 Å", "O1 and O2": "1 S at 1.49 to 1.50 Å", "S1 and S2": "1 O at 1.49 to 1.50 Å and 2 C at 1.79 to 1.86 Å", "Cl1, Cl2, Cl3 and Cl4": "1 C at 1.74 to 1.79 Å"}, "lowest_mixture_of_other_formulas": [{"formula": "C", "share_of_atoms": 0.4}, {"formula": "CH4", "space_group": "I-43m", "share_of_atoms": 0.333, "formation_energy_eV_per_atom": -0.258, "structure_is_from": "the Materials Project"}, {"formula": "(H3O)Cl", "space_group": "R3m", "share_of_atoms": 0.167, "formation_energy_eV_per_atom": -0.969, "structure_is_from": "the Materials Project"}, {"formula": "HCl", "space_group": "Cmc2_1", "share_of_atoms": 0.067, "formation_energy_eV_per_atom": -0.632, "structure_is_from": "the Materials Project"}, {"formula": "S", "share_of_atoms": 0.033}], "energy_above_that_mixture_meV_per_atom": 207}, "structure": {"cell": {"a": 8.915, "b": 9.585, "c": 9.831, "alpha": 83.82, "beta": 62.31, "gamma": 62.04}, "sites": [["C", "1a", 0, 0, 0], ["C", "1a", 0.001, 0.0186, 0.8576], ["C", "1a", 0.0392, 0.3, 0.308], ["C", "1a", 0.0527, 0.3776, 0.7175], ["C", "1a", 0.0556, 0.393, 0.8553], ["C", "1a", 0.1179, 0.4024, 0.2766], ["C", "1a", 0.16, 0.1362, 0.2647], ["C", "1a", 0.2128, 0.2594, 0.5959], ["C", "1a", 0.2208, 0.2932, 0.8694], ["C", "1a", 0.3171, 0.343, 0.2016], ["C", "1a", 0.3524, 0.6274, 0.6222], ["C", "1a", 0.359, 0.0755, 0.1903], ["C", "1a", 0.3764, 0.1591, 0.611], ["C", "1a", 0.3753, 0.6394, 0.7498], ["C", "1a", 0.3829, 0.1762, 0.7471], ["C", "1a", 0.3972, 0.4563, 0.1764], ["C", "1a", 0.4229, 0.4781, 0.3142], ["C", "1a", 0.437, 0.1788, 0.1588], ["C", "1a", 0.4678, 0.6566, 0.4799], ["C", "1a", 0.5131, 0.6796, 0.7335], ["C", "1a", 0.5636, 0.0699, 0.7597], ["C", "1a", 0.6076, 0.6937, 0.464], ["C", "1a", 0.6331, 0.7036, 0.591], ["C", "1a", 0.7272, 0.1043, 0.6528], ["C", "1a", 0.8807, 0.8092, 0.0384], ["C", "1a", 0.881, 0.8291, 0.8963], ["C", "1a", 0.9398, 0.9342, 0.8078], ["C", "1a", 0.9399, 0.8953, 0.0882], ["H", "1a", 0.0476, 0.0645, 0.0403], ["H", "1a", 0.0522, 0.0966, 0.7855], ["H", "1a", 0.0243, 0.5301, 0.3112], ["H", "1a", 0.1, 0.0553, 0.2884], ["H", "1a", 0.2093, 0.2438, 0.4902], ["H", "1a", 0.2235, 0.3054, 0.9766], ["H", "1a", 0.2442, 0.5965, 0.6359], ["H", "1a", 0.2873, 0.6165, 0.861], ["H", "1a", 0.2995, 0.4908, 0.4246], ["H", "1a", 0.2963, 0.5734, 0.1656], ["H", "1a", 0.4537, 0.9479, 0.156], ["H", "1a", 0.5003, 0.0667, 0.5158], ["H", "1a", 0.535, 0.4164, 0.0708], ["H", "1a", 0.5374, 0.0819, 0.8788], ["H", "1a", 0.5919, 0.1321, 0.1004], ["H", "1a", 0.6126, 0.9451, 0.7251], ["H", "1a", 0.6969, 0.7143, 0.352], ["H", "1a", 0.7392, 0.1171, 0.5369], ["H", "1a", 0.7446, 0.7293, 0.579], ["H", "1a", 0.8343, 0.728, 0.1081], ["H", "1a", 0.8399, 0.7606, 0.8532], ["H", "1a", 0.8842, 0.3485, 0.3664], ["H", "1a", 0.925, 0.4555, 0.7056], ["H", "1a", 0.9286, 0.4806, 0.9528], ["O", "1a", 0.6118, 0.6485, 0.1759], ["O", "1a", 0.9712, 0.7941, 0.5705], ["S", "1a", 0.4313, 0.666, 0.314], ["S", "1a", 0.9685, 0.9406, 0.6146], ["Cl", "1a", 0.5375, 0.6961, 0.8954], ["Cl", "1a", 0.6335, 0.3114, 0.3084], ["Cl", "1a", 0.7033, 0.2817, 0.7212], ["Cl", "1a", 0.9422, 0.8675, 0.2654]], "relaxed_in": "r²SCAN+rVV10", "before_relaxation": {"source": "a measured one from the Crystallography Open Database", "space_group": "P1", "cell": {"a": 9.018, "b": 9.677, "c": 9.955, "alpha": 84.53, "beta": 63.2, "gamma": 62.94}, "sites": [["C", "1a", 0, 0, 0], ["C", "1a", 0.0001, 0.0194, 0.8599], ["C", "1a", 0.0565, 0.2912, 0.3056], ["C", "1a", 0.0644, 0.3728, 0.7247], ["C", "1a", 0.0719, 0.3854, 0.8601], ["C", "1a", 0.1302, 0.3954, 0.277], ["C", "1a", 0.1747, 0.1316, 0.2632], ["C", "1a", 0.2157, 0.2612, 0.6063], ["C", "1a", 0.2364, 0.2876, 0.8692], ["C", "1a", 0.3242, 0.3401, 0.2068], ["C", "1a", 0.3558, 0.6339, 0.6207], ["C", "1a", 0.3672, 0.0759, 0.194], ["C", "1a", 0.3769, 0.1611, 0.6173], ["C", "1a", 0.3786, 0.6438, 0.7481], ["C", "1a", 0.391, 0.1751, 0.7486], ["C", "1a", 0.4008, 0.4552, 0.1824], ["C", "1a", 0.4307, 0.4773, 0.3175], ["C", "1a", 0.4414, 0.1798, 0.1649], ["C", "1a", 0.4747, 0.6555, 0.4808], ["C", "1a", 0.5195, 0.6764, 0.7327], ["C", "1a", 0.5673, 0.0694, 0.7601], ["C", "1a", 0.6177, 0.6844, 0.467], ["C", "1a", 0.6431, 0.6936, 0.5934], ["C", "1a", 0.7281, 0.1042, 0.6565], ["C", "1a", 0.8797, 0.813, 0.0355], ["C", "1a", 0.8795, 0.8328, 0.8952], ["C", "1a", 0.9383, 0.9374, 0.8092], ["C", "1a", 0.9406, 0.8972, 0.0845], ["H", "1a", 0.0255, 0.0704, 0.0368], ["H", "1a", 0.0285, 0.0904, 0.8108], ["H", "1a", 0.0575, 0.4954, 0.3088], ["H", "1a", 0.1325, 0.0514, 0.2778], ["H", "1a", 0.2255, 0.2474, 0.5098], ["H", "1a", 0.2335, 0.2974, 0.9648], ["H", "1a", 0.2695, 0.6004, 0.6238], ["H", "1a", 0.3015, 0.6324, 0.8468], ["H", "1a", 0.3145, 0.4944, 0.4198], ["H", "1a", 0.3165, 0.5524, 0.1788], ["H", "1a", 0.4565, 0.9634, 0.1578], ["H", "1a", 0.4985, 0.0824, 0.5318], ["H", "1a", 0.5235, 0.4214, 0.0948], ["H", "1a", 0.5385, 0.0844, 0.8698], ["H", "1a", 0.5705, 0.1284, 0.1168], ["H", "1a", 0.6085, 0.9684, 0.7298], ["H", "1a", 0.6915, 0.7034, 0.3708], ["H", "1a", 0.7295, 0.1104, 0.5588], ["H", "1a", 0.7315, 0.7254, 0.5858], ["H", "1a", 0.8405, 0.7394, 0.0958], ["H", "1a", 0.8415, 0.7814, 0.8538], ["H", "1a", 0.9315, 0.3144, 0.3488], ["H", "1a", 0.9675, 0.4294, 0.7188], ["H", "1a", 0.9695, 0.4734, 0.9258], ["O", "1a", 0.617, 0.6447, 0.1826], ["O", "1a", 0.9666, 0.802, 0.5729], ["S", "1a", 0.4402, 0.6623, 0.3165], ["S", "1a", 0.9625, 0.9464, 0.62], ["Cl", "1a", 0.5451, 0.6904, 0.8929], ["Cl", "1a", 0.6364, 0.3165, 0.3117], ["Cl", "1a", 0.7052, 0.2787, 0.7243], ["Cl", "1a", 0.9434, 0.8696, 0.2595]]}}, "measured": ["Measured at 213 K: a = 9.018 Å, b = 9.677 Å, c = 9.955 Å, α = 84.53°, β = 63.20° and γ = 62.94° (Hoffmann et al., Chemistry - A European Journal, 2000; COD 1100201). The relaxed volume is 4.9% smaller. In the measured cell, the relaxed fractional coordinates put every atom but H within 0.11 Å of its measured place, and every H within 0.38 Å. A measured place of H is often rough, above all where it was found with X-rays, which hardly see H and put it too near the atom that it is bonded to."], "notes_on_the_results": {"notes": ["DFT reaches this structure both by itself and after a learned potential has taken the relaxation's first steps. No distortion of lower symmetry was looked for, except any that an order of spins or orbitals brings, so the crystal may be unstable against one.", "The strongest bonds, judged by their lengths, form separate C₁₄H₁₂OSCl₂ groups, and the shortest contact between those is H–H at 2.12 Å. Between atoms other than H it is O–Cl at 3.06 Å.", "No moments survive from a start with parallel spins.", "The band gap is indirect, from the zone-boundary point k = (0, 0.5, −0.5) to the zone-boundary point k = (0.5, 0.5, 0.5). The least direct gap lies at the zone-boundary point k = (0, 0.5, −0.5). Here k is in the reciprocal axes of the conventional cell."]}, "run_times": {"relaxation_and_ground_state": ["The learned potential PET-MAD, first guess at the structure, which DFT may not use (60 atoms): 58 s on 4 vCPUs (AMD EPYC).", "r²SCAN+rVV10 single point, 2 runs (60 atoms, 3×3×3 k-mesh, spin-polarised): 34 to 35 s each on 16 vCPUs (AMD EPYC).", "r²SCAN+rVV10 relaxation, 4 runs (60 atoms): from 24 s (3×3×3 k-mesh, 2 steps) to 84 s (3×3×3 k-mesh, 12 steps) on 16 vCPUs (AMD EPYC), summing to 3.1 min.", "r²SCAN+rVV10 single point with band energies, 2 runs (60 atoms, 3×3×3 k-mesh): 42 s (bands at 59 k-points) and 69 s (bands at 106 k-points) on 16 vCPUs (AMD EPYC).", "Together these used 1.7 vCPU-hours."]}}